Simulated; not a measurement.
{"formula": "Y2Bi2O7", "space_group": "Fd-3m", "property": "electric field gradients and quadrupole couplings", "method": {"name": "r²SCAN", "program": "dft", "known_error": "In our tests on 74 crystals, none a known magnet or with a U, 83 quadrupole couplings lay typically 10% from the measured ones, but small ones can be far off, and in four salts with nearly degenerate d orbitals Fe's Mössbauer splittings were mostly 1.6 to 3 times too large."}, "notes": ["The gradients are for atoms at rest. Vzz is the tensor's principal value of largest size. A coupling is the size of eQVzz/h, for the isotope's tabulated quadrupole moment Q (Stone, IAEA, INDC(NDS)-0833, 2021, and for Bi arXiv:2503.19488). A site's number counts its element's sites in the structure's order. The gradients are calculated with harder PAW data than usual, which can change the gradients at elements other than Bi by about a tenth.", "Spin–orbit coupling is left out, which can move the gradients at and beside Bi. In our tests it moved some heavy elements' by next to nothing, and Bi's in Bi₂Se₃ by over half.", "The gradients are those of the magnetic state, whose order, uneven filling of the orbitals or slight distortion can give a site a gradient or an asymmetry that the structure's symmetry forbids. Where it makes a site's atoms differ, the largest is given. An NQR line leaves out the hyperfine field of that order, which would split it.", "The remaining notes are on the crystal's structure and ground state.", "Without a U, r²SCAN can turn an insulating oxide or halide with moments into a metal.", "r²SCAN can give a metal moments that are too large, or that the real one lacks, and can choose the wrong order."], "caution": "Some of these results are doubtful; see the notes after them.", "structure": {"origin_choice": 2, "cell": {"a": 10.821}, "sites": [["Y", "16c", 0, 0, 0], ["Bi", "16d", 0.5, 0.5, 0.5], ["O", "8a", 0.125, 0.125, 0.125], ["O", "48f", 0.3984, 0.125, 0.125]], "relaxed_in": "r²SCAN", "starting_structure": "a calculated one from the Materials Project"}, "values": {"sites": {"Y": {"Vzz_1e21_V_per_m2": -6.0, "asymmetry": 0.0}, "Bi": {"Vzz_1e21_V_per_m2": 24.3, "asymmetry": 0.0, "Vzz_axis": "along ⟨111⟩", "isotope": "209Bi", "quadrupole_coupling_size_MHz": 248, "highest_NQR_line_MHz": 41.4}, "O1": {"Vzz_1e21_V_per_m2": 0.0}, "O2": {"Vzz_1e21_V_per_m2": -5.98, "asymmetry": 0.35, "isotope": "17O", "quadrupole_coupling_size_MHz": 3.7, "highest_NQR_line_MHz": 1.09}}}, "ground_state": {"method": "r²SCAN", "program": "dft", "energy_above_hull_meV_per_atom": 146, "magnetic_order": "ferromagnetic", "kind_of_order_is_decided_in_this_method": false}, "notes_on_the_results": {"notes": ["Among the atoms of Bi, Vzz lies along 4 different directions.", "By Löwdin's projections, Bi's p orbital along the axis of Vzz holds 0.56 electrons, and the two across it 0.56 each on average. These counts move charge from anions to cations, so they compare only between sites with like neighbours, and to about 0.03 electron. In our tests an imbalance of under 0.2 electron followed the gradient poorly.", "At Y and O2, a coarser mesh of k-points may change the gradient by up to a quarter, or by 0.04 × 10²¹ V/m² where it is small.", "The remaining notes are on the crystal's structure and ground state.", "Another structure of this formula, one from the Materials Project in space group P2_1, lies 31 meV per atom below the crystal.", "The magnetic order is undecided, since the lowest states are too close to rank with confidence.", "By the formula's charges, its Bi has a partly filled s shell, so in the real crystal those ions may split into two valences, and have no moments. In our tests the lowest forms of BaBiO₃, SrBiO₃ and BiO₂ had two Bi sites and no moments."]}, "run_times": {"this_property": ["r²SCAN single point with electric field gradients, 2 runs (22 atoms, spin-polarised, 800 eV cutoff): 59 s (7×7×7 k-mesh) and 2.0 min (9×9×9 k-mesh) on 16 vCPUs (AMD EPYC).", "r²SCAN single point (22 atoms, 7×7×7 k-mesh, spin-polarised): 28 s on 16 vCPUs (Intel Xeon).", "Together these used 56 vCPU-minutes."]}}